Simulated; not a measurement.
{"formula": "C3H10Cl5Hg2N", "space_group": "P-1", "property": "orbital make-up of the electronic states", "method": {"name": "r²SCAN+rVV10, with Löwdin's projections of the states", "program": "our DFT code", "known_error": "In our tests on 61 crystals, our DFT code and VASP agreed within 0.05 eV on a centre and 1 point on a share nine times in ten, but another choice of orbitals often changes a share by 10 to 60% of itself, and typically moves a centre by 0.1 eV, or by 0.3 for an early metal's d and 0.7 for a metal's p."}, "notes": ["Our DFT code projects the states on free atoms' orbitals, made orthogonal by Löwdin's method, and our own script averages over energy, so counts and shares are approximate.", "A shell's centre is the mean energy of the middle 80% of its filled states, over all its element's atoms, and its marks are the means around their 10% and 90% points. Its count includes its share of the bonds, so a formally empty shell has one too.", "What a shell has below the lowest energy that is counted, as in the 2s bands of N, O and F, is left out, so its count can be short.", "Energies are from the valence-band top, and states are counted down to −12 eV, or −17 for Hg 5d. A shell may have gaps between its marks, so its centre is a mean and needn't be a level. Weight in a distant band can pull a mark far out, and the centre too.", "The shares of the highest filled and the lowest empty state are means over any states that are degenerate with them. Those within 0.3 eV can differ, since a flatter band nearby can outweigh that state.", "These states are calculated without spin–orbit coupling, which would split Hg 5d.", "The remaining notes are on the crystal's structure and ground state.", "In a crystal of molecules, the gap in r²SCAN+rVV10 was typically 35 to 45% narrower than by G₀W₀ in our tests."], "caution": "Some of these results are doubtful; see the notes after them.", "structure": {"cell": {"a": 6.063, "b": 9.892, "c": 10.626, "alpha": 94.87, "beta": 103.86, "gamma": 97.5}, "sites": [["N", "2i", 0.0671, 0.3495, 0.2172], ["H", "2i", 0.0467, 0.72, 0.7537], ["H", "2i", 0.0741, 0.7178, 0.9827], ["H", "2i", 0.0559, 0.4836, 0.7], ["H", "2i", 0.0808, 0.5528, 0.1728], ["H", "2i", 0.1422, 0.1901, 0.0977], ["H", "2i", 0.2011, 0.5458, 0.8663], ["H", "2i", 0.2218, 0.3593, 0.0604], ["H", "2i", 0.2629, 0.4058, 0.4113], ["H", "2i", 0.3531, 0.2713, 0.3222], ["H", "2i", 0.4107, 0.4444, 0.2888], ["Hg", "2i", 0.1834, 0.8658, 0.4252], ["Hg", "2i", 0.4298, 0.1064, 0.8417], ["C", "2i", 0.0355, 0.522, 0.7948], ["C", "2i", 0.0906, 0.2907, 0.0884], ["C", "2i", 0.2905, 0.3692, 0.3178], ["Cl", "2i", 0.0888, 0.9272, 0.2029], ["Cl", "2i", 0.1735, 0.6662, 0.5326], ["Cl", "2i", 0.3063, 0.1065, 0.5601], ["Cl", "2i", 0.4012, 0.8686, 0.8521], ["Cl", "2i", 0.4976, 0.3468, 0.871]], "relaxed_in": "r²SCAN+rVV10", "starting_structure": "a calculated one from the Materials Project"}, "values": {"filled_shells": {"N 2p": {"electrons_per_atom": 2.9, "centre_eV": -6.22, "lower_mark_eV": -9.9, "upper_mark_eV": -3.3}, "H 1s": {"electrons_per_atom": 0.6, "centre_eV": -4.63, "lower_mark_eV": -9.3, "upper_mark_eV": -3.3}, "Hg 5d": {"electrons_per_atom": 9.9, "centre_eV": -5.16, "lower_mark_eV": -5.8, "upper_mark_eV": -3.4}, "C 2p": {"electrons_per_atom": 3.1, "centre_eV": -4.36, "lower_mark_eV": -6.9, "upper_mark_eV": -3.1}, "Cl 3p": {"electrons_per_atom": 5.6, "centre_eV": -1.34, "lower_mark_eV": -3.9, "upper_mark_eV": -0.4}}, "shares_within_0.3_eV_of_the_valence_band_top_percent": {"Cl 3p": 87, "Hg 5d": 11, "the rest": 2}, "shares_within_0.3_eV_of_the_conduction_band_bottom_percent": {"Cl 3p": 34, "Hg 5d": 3, "H 1s": 2, "the rest": 60}, "shares_of_the_highest_filled_state_percent": {"Cl 3p": 85, "Hg 5d": 12, "the rest": 2}, "shares_of_the_lowest_empty_state_percent": {"Cl 3p": 32, "Hg 5d": 4, "H 1s": 3, "the rest": 61}}, "ground_state": {"method": "r²SCAN+rVV10", "program": "our DFT code", "energy_above_hull_meV_per_atom": 62, "magnetic_order": "none"}, "notes_on_the_results": {"notes": ["The rest of the states lies in shells that aren't named, such as most elements' outer s, or in no orbital, as between the atoms. At the conduction-band bottom it is so large that the named shells are a poor description. Most metals' empty p shells aren't projected on, so their neighbours' counts and shares take in part of that weight."]}, "run_times": {"this_property": ["Our DFT code, r²SCAN+rVV10 single point with density of states (42 atoms, 45 k-points, 360-point k-mesh for the density of states): 3.0 min on 16 vCPUs (Intel Xeon)."]}}